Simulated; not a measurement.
{"material": "amorphous SiO₂/largely crystalline HfO₂ with an oxide layer of 50% Ga and 50% Li", "family": "dipole layers between amorphous silica and largely crystalline hafnia", "design": {"dopant": "Li", "codopant": "Ga", "share": 50}, "added_cations_1e14_per_cm2": {"Ga": 3.63, "Li": 3.63}, "method": "Learned potentials made this structure. NEP89 quenched the two films, and PET-MAD relaxed them, and then, with every mass set to 25 u, melted the middle of the stack at 5000 K, held it at 3200 K for 4.5 ps, cooled it to 1400 K in 9 ps and then to 100 K, and relaxed it. r²SCAN at 500 eV (PAW, Γ point, dipole correction) then relaxed it for up to 12 steps, towards 0.12 eV/Å. Atoms tagged 0 stayed where the potentials put them, and those tagged 2 moved as one body. The undoped stacks' and crystalline oxides' values were calculated beforehand in the DFT code, with the same PAW files. A threshold shift is the vacuum step of a blank, which is the same stack with a layer of HfO₂, less this stack's.", "check_against_measurements": "This method missed its check: for six elements, differences between mean shifts were 0.32 V off, where 0.25 was allowed and predicting no change gives 0.44. That supports a large change's direction, and not its size. The other quantities are unchecked. No measured shift was compared for Ga. No measured shift was compared for Li.", "limits": "There is no silicon channel, gate metal or fixed charge, and the layer was put at the interface by hand. The potentials have no explicit long-range electrostatics. PET-MAD's energies favour large dipoles more than r²SCAN's do, so it probably exaggerates differences between layers. The slab's free faces can set its gap. The melt's height is fixed by an assumed volume for each oxide, which the added thickness mostly repeats.", "note": "This is one small glass. Its step scatters from glass to glass by 0.6 to 1.2 V, depending on the layer, so only the mean of many is a prediction. A state's shares are as the DFT code divides it among the atoms, and another division would give other shares.", "zero_of_the_shifts": "The blank only adds HfO₂ to HfO₂, which should shift nothing, yet its vacuum step lies 0.26 ± 0.05 V from that of the stack with no layer, for an unknown cause. So the zero of these shifts is unsure by about that much, and those from the blank were mostly more negative than the measured ones.", "threshold_shift_of_all_cells_V": {"mean": -0.603, "standard_error": 0.082, "cells": 127, "mean_from_the_stack_with_no_layer": -0.336}, "r2SCAN": {"vacuum_step_hafnia_less_silica_eV": 0.104, "slab_gap_eV": 3.674, "highest_filled_state_shares": {"Si": 0.0, "O": 0.95, "Hf": 0.05, "Ga": 0.0, "Li": 0.0}, "lowest_empty_state_shares": {"Si": 0.13, "O": 0.62, "Hf": 0.01, "Ga": 0.18, "Li": 0.06}, "threshold_shift_V": -1.97, "largest_force_left_eV_per_angstrom": 0.078, "dopants": {"Ga": {"effective_coordination_number": 3.74, "oxygen_bond_angstrom": 1.828, "share_of_its_oxygens_on_Si": 0.57, "share_of_its_oxygens_on_Hf": 0.5}, "Li": {"effective_coordination_number": 2.38, "oxygen_bond_angstrom": 1.898, "share_of_its_oxygens_on_Si": 0.7, "share_of_its_oxygens_on_Hf": 0.5}}, "Si_O_Si_bridges": 38, "oxygens_on_one_Si": 20, "O_O_bonds": 0}, "structure_from_the_learned_potentials": {"cell_angstrom": [10.5, 10.5, 28.0], "elements": "Si O O O O Si O Si O O O O O O O O Si O O O O Si Si O Si Si Si Si O O O O O O O O O Si O O O Si Si O O O Si O Si Si Si Si O O Si O O O O O O O Si Si O O Si Si O Si O O O O O O O Hf O O O O O O Hf Hf Hf Hf Hf Hf Hf O O Hf Hf Hf Hf Hf Hf Hf Hf Hf Hf O O O O O Hf O O O Hf O O Hf O O O O O O O O O O O O O Hf O O Hf O O O O O Hf O O O O O Ga Ga Ga Li O Li Li O O O O O Li O Ga O", "tags": "0000011001100101111111111000100010000001101111100111010010010100111111102211121211121211122221211111122122122111212211122212221222112222111221121111111111111111", "positions_angstrom": [[9.438, 1.567, 7.312], [3.667, 6.087, 7.471], [10.252, 8.343, 5.691], [7.912, 2.169, 7.465], [0.241, 3.894, 8.593], [3.671, 8.057, 12.337], [9.855, 0.529, 13.815], [0.986, 3.529, 7.22], [6.335, 0.138, 7.226], [6.883, 5.92, 11.572], [2.006, 0.696, 13.607], [3.45, 8.221, 8.995], [4.907, 9.695, 5.334], [1.749, 2.251, 10.171], [9.073, 8.654, 8.191], [3.203, 3.976, 11.319], [1.958, 6.211, 13.803], [8.116, 1.38, 10.722], [10.482, 4.758, 10.966], [3.648, 8.742, 16.676], [4.088, 8.291, 13.874], [6.24, 7.085, 10.677], [9.932, 0.237, 15.48], [2.874, 4.886, 14.037], [9.682, 4.71, 9.529], [6.342, 1.71, 7.582], [2.511, 9.424, 8.404], [1.383, 8.343, 5.895], [0.323, 0.47, 11.45], [2.467, 2.821, 7.342], [5.47, 8.047, 7.275], [5.261, 2.635, 6.765], [8.059, 4.335, 13.361], [9.355, 0.16, 6.531], [1.267, 4.969, 6.546], [10.402, 2.577, 6.456], [9.43, 6.233, 8.931], [3.481, 10.419, 5.746], [10.253, 1.352, 8.706], [1.725, 10.263, 9.484], [5.448, 6.489, 9.383], [2.72, 5.62, 6.225], [3.182, 1.192, 14.628], [8.285, 3.88, 9.683], [6.068, 2.179, 9.144], [5.085, 7.865, 11.528], [7.115, 7.485, 16.041], [7.583, 8.795, 5.946], [6.082, 9.27, 6.411], [7.312, 2.615, 10.217], [4.487, 9.007, 15.265], [9.074, 7.733, 9.502], [2.229, 6.995, 5.461], [0.616, 2.803, 12.854], [9.071, 9.065, 6.602], [2.196, 9.582, 5.176], [2.633, 6.759, 12.415], [1.453, 8.596, 7.501], [3.56, 4.339, 5.558], [7.563, 7.906, 10.179], [3.37, 10.364, 7.387], [10.178, 8.324, 10.493], [4.518, 7.212, 8.284], [3.714, 2.834, 6.245], [0.137, 8.369, 13.255], [1.349, 3.99, 16.705], [0.582, 1.187, 12.987], [6.794, 4.55, 12.403], [0.061, 1.702, 15.937], [0.795, 1.006, 9.894], [6.387, 3.35, 11.389], [3.457, 1.497, 5.315], [0.315, 9.825, 20.797], [3.819, 2.051, 21.006], [5.441, 0.198, 17.705], [9.076, 3.836, 15.824], [5.402, 5.958, 18.993], [7.318, 0.579, 22.386], [6.789, 2.326, 15.854], [7.313, 9.825, 20.799], [5.288, 3.168, 19.299], [2.025, 7.227, 15.058], [2.104, 3.424, 19.151], [5.565, 6.986, 22.817], [7.278, 5.681, 18.485], [3.817, 0.577, 22.385], [3.078, 3.916, 15.809], [1.403, 2.037, 17.775], [7.279, 4.15, 15.339], [2.066, 8.416, 21.282], [9.066, 3.169, 21.302], [9.064, 4.543, 22.771], [2.067, 1.729, 22.821], [8.846, 2.179, 17.153], [5.566, 8.416, 21.282], [2.255, 7.183, 17.199], [3.866, 9.783, 18.598], [5.906, 2.155, 17.716], [10.353, 7.57, 15.027], [3.925, 4.725, 18.728], [7.271, 9.684, 18.612], [7.315, 5.835, 22.396], [3.815, 5.836, 22.396], [7.368, 3.828, 17.73], [9.065, 6.985, 22.817], [5.564, 9.79, 22.749], [0.362, 6.646, 16.973], [2.064, 4.543, 22.77], [5.567, 3.168, 21.302], [5.602, 4.61, 13.524], [7.618, 1.221, 18.488], [2.819, 0.88, 18.53], [0.315, 5.835, 22.395], [8.378, 7.483, 15.056], [3.814, 4.576, 20.817], [0.317, 0.579, 22.385], [0.258, 9.392, 15.824], [8.528, 0.237, 16.248], [2.188, 6.006, 18.87], [0.315, 4.577, 20.815], [5.566, 4.544, 22.77], [7.316, 4.578, 20.816], [6.706, 5.899, 16.26], [0.316, 2.054, 21.006], [9.069, 9.788, 22.75], [2.065, 6.985, 22.815], [5.572, 8.768, 19.25], [3.816, 7.299, 21.0], [0.315, 7.299, 20.998], [9.066, 8.414, 21.282], [9.163, 5.826, 19.013], [10.06, 3.152, 18.444], [2.068, 3.168, 21.302], [9.067, 1.728, 22.824], [7.316, 7.298, 20.999], [7.318, 2.053, 21.007], [4.483, 3.453, 17.05], [10.498, 0.699, 18.211], [0.384, 5.014, 18.576], [5.569, 1.728, 22.824], [2.067, 9.79, 22.75], [3.513, 5.686, 16.759], [9.096, 8.887, 19.173], [3.811, 9.824, 20.797], [4.035, 3.941, 12.884], [1.392, 3.634, 11.34], [0.263, 9.598, 18.905], [0.173, 3.583, 15.094], [5.999, 8.519, 15.503], [9.765, 4.791, 12.773], [8.738, 0.007, 11.614], [2.601, 1.813, 16.001], [4.294, 0.078, 14.908], [1.942, 8.699, 18.825], [0.42, 5.726, 13.871], [3.883, 2.556, 14.081], [3.688, 2.806, 9.869], [2.693, 9.149, 11.672], [0.91, 8.786, 11.725], [7.411, 7.818, 17.594]]}, "structure_after_r2SCAN": {"cell_angstrom": [10.5, 10.5, 28.0], "elements": "Si O O O O Si O Si O O O O O O O O Si O O O O Si Si O Si Si Si Si O O O O O O O O O Si O O O Si Si O O O Si O Si Si Si Si O O Si O O O O O O O Si Si O O Si Si O Si O O O O O O O Hf O O O O O O Hf Hf Hf Hf Hf Hf Hf O O Hf Hf Hf Hf Hf Hf Hf Hf Hf Hf O O O O O Hf O O O Hf O O Hf O O O O O O O O O O O O O Hf O O Hf O O O O O Hf O O O O O Ga Ga Ga Li O Li Li O O O O O Li O Ga O", "tags": "0000011001100101111111111000100010000001101111100111010010010100111111102211121211121211122221211111122122122111212211122212221222112222111221121111111111111111", "positions_angstrom": [[9.438, 1.567, 7.312], [3.667, 6.087, 7.471], [10.252, 8.343, 5.691], [7.912, 2.169, 7.465], [0.241, 3.894, 8.593], [3.73, 8.19, 12.291], [9.843, 0.646, 13.8], [0.986, 3.529, 7.22], [6.335, 0.138, 7.226], [6.894, 5.998, 11.569], [2.021, 0.738, 13.636], [3.45, 8.221, 8.995], [4.907, 9.695, 5.334], [1.762, 2.279, 10.147], [9.073, 8.654, 8.191], [3.186, 4.072, 11.242], [1.984, 6.349, 13.718], [8.102, 1.492, 10.868], [10.456, 4.758, 10.954], [3.715, 8.894, 16.594], [4.176, 8.404, 13.822], [6.279, 7.16, 10.657], [9.974, 0.347, 15.484], [2.841, 4.985, 13.944], [9.67, 4.716, 9.52], [6.342, 1.71, 7.582], [2.511, 9.424, 8.404], [1.383, 8.343, 5.895], [0.354, 0.527, 11.454], [2.467, 2.821, 7.342], [5.47, 8.047, 7.275], [5.261, 2.635, 6.765], [8.048, 4.373, 13.309], [9.355, 0.16, 6.531], [1.267, 4.969, 6.546], [10.402, 2.577, 6.456], [9.43, 6.233, 8.931], [3.481, 10.419, 5.746], [10.253, 1.352, 8.706], [1.719, 10.289, 9.457], [5.47, 6.523, 9.382], [2.72, 5.62, 6.225], [3.232, 1.308, 14.58], [8.265, 3.896, 9.644], [6.09, 2.151, 9.152], [5.14, 7.995, 11.468], [7.175, 7.611, 16.0], [7.583, 8.795, 5.946], [6.082, 9.27, 6.411], [7.293, 2.666, 10.242], [4.57, 9.15, 15.202], [9.13, 7.742, 9.508], [2.229, 6.995, 5.461], [0.671, 2.851, 12.836], [9.071, 9.065, 6.602], [2.196, 9.582, 5.176], [2.699, 6.887, 12.344], [1.453, 8.596, 7.501], [3.56, 4.339, 5.558], [7.623, 7.94, 10.172], [3.37, 10.364, 7.387], [10.328, 8.243, 10.424], [4.518, 7.212, 8.284], [3.714, 2.834, 6.245], [0.17, 8.554, 13.216], [1.43, 4.118, 16.629], [0.624, 1.241, 12.987], [6.769, 4.626, 12.387], [0.108, 1.821, 15.88], [0.801, 1.032, 9.898], [6.328, 3.454, 11.346], [3.457, 1.497, 5.315], [0.399, 10.02, 20.721], [3.903, 2.246, 20.929], [5.497, 0.364, 17.611], [9.154, 4.007, 15.774], [5.466, 6.146, 18.915], [7.402, 0.774, 22.31], [6.927, 2.441, 15.83], [7.398, 10.019, 20.722], [5.355, 3.353, 19.218], [2.078, 7.366, 14.964], [2.186, 3.611, 19.071], [5.65, 7.18, 22.74], [7.355, 5.83, 18.476], [3.901, 0.772, 22.308], [3.156, 4.066, 15.732], [1.487, 2.196, 17.732], [7.35, 4.277, 15.326], [2.15, 8.611, 21.205], [9.151, 3.364, 21.225], [9.149, 4.738, 22.694], [2.152, 1.924, 22.745], [8.913, 2.337, 17.134], [5.651, 8.61, 21.205], [2.316, 7.348, 17.118], [3.948, 9.945, 18.533], [5.961, 2.312, 17.656], [10.398, 7.703, 14.97], [4.008, 4.906, 18.646], [7.365, 9.857, 18.518], [7.4, 6.03, 22.32], [3.9, 6.031, 22.319], [7.445, 3.984, 17.682], [9.15, 7.179, 22.74], [5.649, 9.985, 22.672], [0.434, 6.785, 16.886], [2.148, 4.738, 22.694], [5.651, 3.362, 21.226], [5.572, 4.731, 13.486], [7.669, 1.398, 18.448], [2.908, 1.05, 18.475], [0.4, 6.03, 22.318], [8.431, 7.613, 15.0], [3.898, 4.77, 20.74], [0.401, 0.774, 22.308], [0.331, 9.515, 15.791], [8.585, 0.315, 16.277], [2.269, 6.195, 18.79], [0.399, 4.772, 20.739], [5.65, 4.738, 22.694], [7.401, 4.772, 20.739], [6.75, 6.039, 16.196], [0.401, 2.248, 20.93], [9.153, 9.983, 22.673], [2.149, 7.18, 22.738], [5.663, 8.956, 19.168], [3.9, 7.494, 20.923], [0.399, 7.493, 20.922], [9.151, 8.609, 21.205], [9.248, 5.991, 18.939], [10.136, 3.327, 18.393], [2.152, 3.362, 21.225], [9.151, 1.922, 22.747], [7.4, 7.493, 20.922], [7.402, 2.248, 20.931], [4.621, 3.649, 16.919], [10.567, 0.876, 18.165], [0.47, 5.185, 18.513], [5.653, 1.923, 22.747], [2.151, 9.985, 22.674], [3.547, 5.834, 16.666], [9.177, 9.065, 19.092], [3.896, 10.019, 20.72], [4.022, 4.066, 12.805], [1.392, 3.673, 11.31], [0.344, 9.765, 18.835], [0.251, 3.652, 15.073], [6.082, 8.673, 15.455], [9.749, 4.914, 12.752], [8.6, 0.418, 12.189], [2.691, 1.949, 15.956], [4.378, 0.215, 14.817], [2.024, 8.877, 18.746], [0.433, 5.91, 13.76], [3.887, 2.652, 13.954], [3.682, 2.801, 9.907], [2.743, 9.283, 11.644], [0.952, 8.882, 11.677], [7.489, 7.95, 17.544]]}, "run_times": ["melt and quench of 2 cells with the learned potential PET-MAD, 64 runs (160 atoms): 3,092 to 6,317 s each on 4 vCPUs (AMD EPYC, Intel Xeon).", "r²SCAN relaxation, 128 runs (160 atoms): 94 to 675 s each on 16 vCPUs (AMD EPYC, Intel Xeon).", "HSE06 single point, 4 runs (160 atoms): 408 to 799 s each on 16 vCPUs (AMD EPYC, Intel Xeon)."]}